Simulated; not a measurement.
{"formula": "Ca2CoRhSn4", "space_group": "Amm2", "property": "relaxed structure and formation energy", "method": {"name": "r²SCAN", "program": "dft", "known_error": "On magnetic metals in our tests, it missed measured formation enthalpies by 0.08 eV per atom and volumes by 2% on average. Its competing phases and elements may have used any of our builds. Put on one zero, their energies agreed within 0.13 meV per atom in nine of ten, but about one magnetic run in fifty ended in another state."}, "notes": ["A learned potential took the relaxation's first steps, and DFT finished it. No distortion of lower symmetry was looked for, except any that an order of spins or orbitals brings, so the crystal may be unstable against one.", "The values with spin–orbit coupling rest on a further run, with no atom moved and the spins started along c. All the others leave it out.", "The hull is built from a list of measured and predicted phases of these elements, in the same method. Most of those were relaxed by a learned potential and then loosely by DFT, which in a few left the potential's cell as it was.", "In our tests the cohesive energies of 22 transition metals missed by 0.4 eV per atom on average, and a compound carries its elements' errors in proportion.", "The states at the Fermi level are averaged over about 0.1 eV.", "A label such as Ca1 counts that element's sites, in the structure's order.", "Our list of phases has no other structure of this formula, so none was compared.", "r²SCAN puts the magnetic metals Cr, Fe and Co too low in energy beside many of their compounds, so one that has been made can seem unstable, most of all where that element is among its competing phases. In our tests, the formation energies of CoSb, Co₂P, Zr₂Co, HfCo₂, FeGe, FeSi and Cr₃Si lay about 0.1 to 0.2 eV per atom above measured ones, but those of Pt's alloys with Cr or Fe (CrPt₃, FePt, FePt₃ and Fe₃Pt) lay about as far below. r²SCAN puts grey tin, the reference for Sn, about 0.1 eV per atom too far below white tin, the metal (against the real difference in Mehl et al., arXiv:2010.07168). So a metal's formation energy can be about 0.1 eV too high for each Sn atom, as our fit to measured intermetallics also finds, with a wide scatter. That changes its energy above the hull only where elemental Sn is a competing phase."], "caution": "Some of these results are doubtful; see the notes after them.", "structure": {"cell": {"a": 7.41, "b": 4.28, "c": 10.987}, "sites": [["Ca", "2a", 0, 0, 0], ["Ca", "2b", 0.5, 0, 0.1269], ["Co", "2a", 0, 0, 0.2747], ["Rh", "2b", 0.5, 0, 0.851], ["Sn", "4c", 0.1973, 0, 0.7101], ["Sn", "4c", 0.2923, 0, 0.4142]], "relaxed_in": "r²SCAN", "before_relaxation": {"source": "a calculated one from the Open Quantum Materials Database", "space_group": "Amm2", "cell": {"a": 7.484, "b": 4.324, "c": 10.942}, "sites": [["Ca", "2a", 0, 0, 0], ["Ca", "2b", 0.5, 0, 0.1302], ["Co", "2a", 0, 0, 0.2755], ["Rh", "2b", 0.5, 0, 0.8534], ["Sn", "4c", 0.1971, 0, 0.7107], ["Sn", "4c", 0.2909, 0, 0.4169]]}}, "values": {"formation_energy_eV_per_atom": -0.499, "energy_above_hull_meV_per_atom": 55, "cohesive_energy_eV_per_atom": 3.92, "band_gap_eV": 0.0, "states_at_fermi_level_per_eV_per_atom": 0.42, "unenhanced_sommerfeld_coefficient_mJ_per_K2_per_mol_of_atoms": 0.98, "density_g_per_cm3": 6.83, "volume_Å3_per_atom": 21.78, "magnetic_order": "antiferromagnetic", "kind_of_order_is_decided_in_this_method": true, "net_moment_μB_per_formula_unit": 0.0, "formation_energy_with_spin_orbit_eV_per_atom": -0.498, "band_gap_with_spin_orbit_eV": 0.0, "states_at_fermi_level_with_spin_orbit_per_eV_per_atom": 0.42, "dimensions_of_bonding": 3, "is_polar": true, "nearest_neighbours_Å": {"Co–Sn": 2.65, "Rh–Sn": 2.73, "Ca–Co": 3.02, "Ca–Rh": 3.03}, "neighbours": {"Ca1": "3 Co (1 at 3.02 and 2 at 3.27 Å) and 10 Sn (4 at 3.19, 4 at 3.47 and 2 at 3.50 Å)", "Ca2": "3 Rh (1 at 3.03 and 2 at 3.26 Å) and 10 Sn (4 at 3.23, 2 at 3.51 and 4 at 3.52 Å)", "Co": "6 Sn (2 at 2.65 and 4 at 2.69 Å) and 3 Ca (1 at 3.02 and 2 at 3.27 Å)", "Rh": "6 Sn at 2.73 Å and 3 Ca (1 at 3.03 and 2 at 3.26 Å)", "Sn1": "2 Co at 2.69 Å, 1 Rh at 2.73 Å, 4 Sn (1 at 2.92, 2 at 3.18 and 1 at 3.33 Å) and 5 Ca (2 at 3.23, 2 at 3.47 and 1 at 3.50 Å)", "Sn2": "1 Co at 2.65 Å, 2 Rh at 2.73 Å, 4 Sn (1 at 3.08, 2 at 3.18 and 1 at 3.33 Å) and 5 Ca (2 at 3.19, 1 at 3.51 and 2 at 3.52 Å)"}, "shortest_distances_of_other_pairs_Å": {"Ca–Ca": 3.96}, "lowest_mixture_of_other_formulas": [{"formula": "CaRhSn2", "space_group": "Cmcm", "share_of_atoms": 0.5, "formation_energy_eV_per_atom": -0.697, "structure_is_from": "the Materials Project"}, {"formula": "CaSn2", "space_group": "R-3m", "share_of_atoms": 0.375, "formation_energy_eV_per_atom": -0.548, "structure_is_by_analogy": true}, {"formula": "Co", "share_of_atoms": 0.125}], "energy_above_that_mixture_meV_per_atom": 55}, "notes_on_the_results": {"notes": ["The formation energy is relative to fcc Ca, ferromagnetic fcc Co (lower in r²SCAN than its usual form), fcc Rh and grey Sn.", "Only some starts reach its moments, and DFT often gives such a metal moments that the real one lacks, so this one's may not be real."]}, "run_times": {"relaxation_and_ground_state": ["The learned potential PET-OMat, first guess at the structure, which DFT may not use (8 atoms): 10 s on 4 vCPUs (AMD EPYC).", "r²SCAN single point, 8 runs (8 atoms): from 17 s (256 k-points, light settings) to 46 s (240 k-points, spin-polarised, light settings) on 4 vCPUs (AMD EPYC), summing to 3.7 min.", "r²SCAN single point, 6 runs (16 atoms, spin-polarised): from 25 s (128 k-points, light settings) to 53 s (288 k-points) on 16 vCPUs (AMD EPYC), summing to 3.7 min.", "r²SCAN relaxation, 6 runs (spin-polarised): from 33 s (8 atoms, 240 k-points, 5 steps) to 76 s (16 atoms, 288 k-points, 4 steps) on 16 vCPUs (AMD EPYC), summing to 4.6 min.", "r²SCAN single point with band energies (16 atoms, 288 k-points, bands at 210 k-points, spin-polarised): 2.3 min on 16 vCPUs (AMD EPYC).", "r²SCAN single point with density of states (16 atoms, 60 k-points, 480-point k-mesh for the density of states, spin-polarised): 70 s on 16 vCPUs (AMD EPYC).", "r²SCAN+SOC single point with density of states (16 atoms, 60 k-points, 480-point k-mesh for the density of states): 3.2 min on 16 vCPUs (AMD EPYC).", "Together these used 4.2 vCPU-hours."]}}